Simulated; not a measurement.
{"formula": "(C4N4S4Cl2)(PF6)", "space_group": "C2/c", "property": "relaxed structure and formation energy", "method": {"name": "r²SCAN+rVV10", "program": "dft", "known_error": "On crystals of molecules or chains in our tests, it missed measured formation enthalpies by 0.07 eV per atom and volumes by 3% on average. Its competing phases and elements may have used any of our builds. Put on one zero, their energies agreed within 0.13 meV per atom in nine of ten, but about one magnetic run in fifty ended in another state."}, "notes": ["The cohesive energy is relative to free atoms, and not to free molecules.", "A label such as C1 counts that element's sites, in the structure's order.", "Our list of phases has no other structure of this formula, so none was compared.", "Its gap is called direct or indirect in the zone of the magnetic cell, which is twice as large as the crystal's primitive cell and folds its bands.", "r²SCAN+rVV10 can choose the wrong magnetic order, or give one to a crystal that really has none."], "caution": "Some of these results are doubtful; see the notes after them.", "structure": {"cell": {"a": 11.245, "b": 12.61, "c": 10.41, "beta": 112.69}, "sites": [["C", "8f", 0.1534, 0.1022, 0.2589], ["C", "8f", 0.2178, 0.1401, 0.3983], ["P", "4e", 0, 0.6724, 0.25], ["N", "8f", 0.1469, 0.0005, 0.2348], ["N", "8f", 0.2208, 0.2416, 0.4326], ["S", "8f", 0.2122, 0.4591, 0.4822], ["S", "8f", 0.2201, 0.0743, 0.8673], ["Cl", "8f", 0.0843, 0.1873, 0.1238], ["F", "8f", 0.0583, 0.2376, 0.6808], ["F", "8f", 0.0578, 0.4186, 0.6812], ["F", "8f", 0.1332, 0.3271, 0.8876]], "relaxed_in": "r²SCAN+rVV10", "before_relaxation": {"source": "a measured one from the Crystallography Open Database", "space_group": "C2/c", "cell": {"a": 11.699, "b": 12.753, "c": 10.461, "beta": 112.17}, "sites": [["C", "8f", 0.157, 0.1016, 0.2642], ["C", "8f", 0.2199, 0.1407, 0.4003], ["P", "4e", 0, 0.6721, 0.25], ["N", "8f", 0.1549, 0.0009, 0.2407], ["N", "8f", 0.2204, 0.2411, 0.4329], ["S", "8f", 0.2093, 0.4551, 0.4814], ["S", "8f", 0.2288, 0.0706, 0.8739], ["Cl", "8f", 0.0854, 0.1832, 0.1296], ["F", "8f", 0.0499, 0.2405, 0.68], ["F", "8f", 0.0506, 0.4154, 0.6804], ["F", "8f", 0.1297, 0.3285, 0.8745]]}}, "values": {"formation_energy_eV_per_atom": -0.811, "energy_above_hull_meV_per_atom": 178, "cohesive_energy_eV_per_atom": 4.33, "band_gap_eV": 0.4, "gap_is_direct": true, "least_direct_gap_eV": 0.4, "density_g_per_cm3": 2.19, "volume_Å3_per_atom": 16.21, "magnetic_order": "antiferromagnetic", "kind_of_order_is_decided_in_this_method": true, "net_moment_μB_per_formula_unit": 0.0, "dimensions_of_bonding": 0, "is_polar": false, "nearest_neighbours_Å": {"C–N": 1.3, "N–N": 1.32, "N–S": 1.61, "P–F": 1.61, "C–Cl": 1.7, "C–S": 1.73}, "neighbours": {"C1": "1 N at 1.30 Å, 1 C at 1.43 Å (N–C–C 120°) and 1 Cl at 1.70 Å", "C2": "1 N at 1.33 Å, 1 C at 1.43 Å (N–C–C 123°) and 1 S at 1.73 Å", "P": "6 F (2 at 1.61, 2 at 1.62 and 2 at 1.63 Å)", "N1": "1 C at 1.30 Å and 1 S at 1.61 Å (C–N–S 116°)", "N2": "1 N at 1.32 Å and 1 C at 1.33 Å (N–N–C 113°)", "S1": "1 C at 1.73 Å and 1 S at 2.05 Å (C–S–S 92°)", "S2": "1 N at 1.61 Å and 1 S at 2.05 Å (N–S–S 99°)", "Cl": "1 C at 1.70 Å", "F1, F2 and F3": "1 P at 1.61 to 1.63 Å"}, "lowest_mixture_of_other_formulas": [{"formula": "PF5", "space_group": "P6_3/mmc", "share_of_atoms": 0.286, "formation_energy_eV_per_atom": -2.827, "structure_is_from": "the Materials Project"}, {"formula": "N2", "space_group": "P4_2/mnm", "share_of_atoms": 0.191, "formation_energy_eV_per_atom": -0.047, "structure_is_from": "the Materials Project"}, {"formula": "S2Cl2", "space_group": "Fdd2", "share_of_atoms": 0.191, "formation_energy_eV_per_atom": -0.269, "structure_is_from": "the Materials Project"}, {"formula": "C", "share_of_atoms": 0.179}, {"formula": "S", "share_of_atoms": 0.095}, {"formula": "CF4", "space_group": "C2/c", "share_of_atoms": 0.059, "formation_energy_eV_per_atom": -2.036, "structure_is_from": "the Materials Project"}], "energy_above_that_mixture_meV_per_atom": 178}, "measured": ["Measured at 293 K: a = 11.699 Å, b = 12.753 Å, c = 10.461 Å and β = 112.17° (Barclay et al., Inorganic Chemistry, 2001; COD 4319733). The relaxed volume is 5.8% smaller. In the measured cell, the relaxed fractional coordinates put every atom within 0.13 Å of its measured place. One P atom's 6 nearest F in the measured crystal lie at a mean of 1.57 Å, and in the relaxed one the same atoms lie at a mean of 1.62 Å. Either the calculation or the measurement may be at fault, since published coordinates are often much less sure than the cell.", "Measured: volume 17.21 Å³/atom (293 K, diffraction)."], "notes_on_the_results": {"notes": ["DFT reaches this structure both by itself and after a learned potential has taken the relaxation's first steps. No distortion of lower symmetry was looked for, except any that an order of spins or orbitals brings, so the crystal may be unstable against one.", "The hull is built from a list of measured and predicted phases of these elements, in the same method. Most of those were relaxed by a learned potential and then loosely by DFT, which in a few left the potential's cell as it was. Unlike the crystal, the competing phases and elements weren't searched for opposed orders of spins that no one atom holds, which could lower some of them.", "Its volume ends 6% smaller than in the measured structure from which it began. The calculation leaves out thermal and zero-point expansion.", "The strongest bonds, judged by their lengths, form separate C₄N₄S₄Cl₂ and PF₆ groups, and the shortest contact between those is S–F at 2.74 Å.", "The formation energy is relative to graphite, black P (measured enthalpies usually start from red P or else from white P, which lies higher), N₂ molecules, orthorhombic S₈, Cl₂ molecules and F₂ molecules.", "The relaxed crystal is itself among the listed phases, and the Materials Project or the COD lists a sample in its space group.", "Each spin is spread over several atoms or lies between them. The spin density's absolute value adds up to 1.13 μB per formula unit, and the moments within atomic spheres, without their signs, to 0.36. The state that counts as parallel spins has a net moment of 1.00 μB per formula unit.", "In r²SCAN+rVV10, a gap as narrow as this crystal's is often half the real one, or less."]}, "run_times": {"relaxation_and_ground_state": ["The learned potential PET-MAD, first guess at the structure, which DFT may not use (42 atoms): 20 s on 4 vCPUs (AMD EPYC).", "r²SCAN+rVV10 single point, 11 runs: from 8 s (42 atoms, 18 k-points, light settings) to 35 s (42 atoms, 16 k-points, spin-polarised, light settings) on 16 vCPUs, summing to 3.4 min.", "r²SCAN+rVV10 relaxation, 6 runs (42 atoms): from 30 s (144 k-points, 2 steps) to 56 s (32 k-points, spin-polarised, 12 steps) on 16 vCPUs, summing to 4.0 min.", "r²SCAN+rVV10 single point, 16 runs (spin-polarised): from 36 s (84 atoms, 6 k-points, light settings) to 4.0 min (42 atoms, 63 k-points) on 4 vCPUs (Intel Xeon), summing to 26 min.", "r²SCAN+rVV10 single point, 9 runs (spin-polarised): from 42 s (84 atoms, 9 k-points, light settings) to 4.6 min (84 atoms, 36 k-points) on 16 vCPUs (Intel Xeon), summing to 19 min.", "r²SCAN+rVV10 relaxation (84 atoms, 32 k-points, spin-polarised, 5 steps): 4.0 min on 16 vCPUs (Intel Xeon).", "r²SCAN+rVV10 single point with band energies, 3 runs (84 atoms, 32 k-points, spin-polarised): from 4.5 min (bands at 31 k-points) to 8.3 min (bands at 9 k-points) on 16 vCPUs (Intel Xeon), summing to 18 min.", "Together these used 15 vCPU-hours."]}}